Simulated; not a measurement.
{"fragment": "H", "formula": "H", "covered_by": "F*, 16 in the cell, or 14.9 a nm²", "face": "RuAl(100)", "about": "Part of a network of reactions for the thermal atomic layer deposition of RuAl on itself. The slab was cut from the crystal at rev-vdW-DF2's lattice (a = 2.993 Å), and is 8.8 Å thick, with its lowest 57% of atoms held and Al outermost. In rev-vdW-DF2 it had the lowest surface energy of 8 endings of 5 low-index faces that aren't polar, each in its smallest cell, at chemical potentials midway between those of the film's equilibria with its two neighbouring solids. In rev-vdW-DF2's tests of this slab with Cl, CO and an adatom, a finer k-mesh than the energies' moved an energy of adsorption by up to 0.02 eV (0.9%), a wider cell (where the site was the same) by 0.02 eV (0.9%), and more held layers by 0.02 eV (1.2%), where the percentages are of those energies' mean size.", "method": "Plane-wave PAW DFT in our DFT code. rev-vdW-DF2 made the structures and vibrations, from starts that learned potentials proposed, and r²SCAN+rVV10, optB88-vdW and RPBE are single points on those structures. optB88-vdW is close kin to rev-vdW-DF2, so their agreement shows little. RPBE has no dispersion, so it binds large fragments too weakly, to the slab and to each other. A star marks what is adsorbed. Energies are electronic, with no zero-point energy unless they say so. PET-MAD ran with D3 dispersion. The slab is Al48Ru36, with its lowest 48 atoms held, in a cell of 1.07 nm² by 25 Å, with a dipole correction. Its k-mesh is 2×2 shifted for structures and 3×3 for energies, which are extrapolated from a Gaussian smearing of 0.2 eV. Each energy had a search for lower electronic states. rev-vdW-DF2's also tested for a magnet, and the other methods have spin only where it found one. In a bond or a structure the slab's atoms are marked (s) and the layer's (l), and z is from the slab's highest atom under the layer alone. Atoms count as bonded within 1.22 times the sum of their covalent radii plus 0.1 Å, and hollows of different stacking aren't told apart. Wavenumbers are with the slab held still, so by the reduced mass the stretch of a bond to one of its atoms is too low, by up to about half where that atom is much the lighter. The layer is held still too, so the stretch of a heavy atom's bond to one of its light atoms can be several times too low. The layer's copies are spectators, and whatever the equation names is added to them. Every structure has that same count, which stay whole on the slab but are arranged anew, and its energy is taken against the layer alone, as its own search arranged it, which needn't be the lowest way. What is added can squeeze the spectators into the rest of a small cell, which can cost more than on a wide face at this coverage. Only a metal atom that is added, bare or in a complex, may bond to spectators, and not if one of its ligands is their like. Any other bond to one counts as another species, and so as another step. Whether such a layer would form, or last at a process's temperature, isn't tested here.", "the_layer_alone_in_rev-vdW-DF2": {"copies_by_their_bonds": {"F to 2 Al": 15, "F to 1 Al": 1}, "it_rebuilds_the_face": "It moves atoms of the slab by up to about 1.0 Å."}, "known_errors": ["Against 9 binding energies of H, O and small molecules on Ru, Rh and Ir, derived from measurements, the mean absolute error was 0.33 eV (29% of the mean size) in rev-vdW-DF2, 0.49 (43%) in r²SCAN+rVV10, 0.33 (29%) in optB88-vdW and 0.29 (25%) in RPBE. In rev-vdW-DF2, all of them were too strong. RPBE's error is mostly that of NH₃ and two alkanes, which it binds too weakly or not at all. In rev-vdW-DF2, 7 differences between them of over 0.2 eV (0.61 on average) were 25% off, and 100% had the right sign. So rev-vdW-DF2 missed our pass mark (0.2 eV and 25%, with differences under 50% off and 85% right in sign). Trends between faces are barely tested. No measured case had a halogen, a precursor or a large ligand, or was on Mo or a compound.", "That check is of clean faces. Among spectators only two values were checked, water's binding among O on Ru and CO's barrier to burning among O on Rh (with 0.44 of a layer, against the measured 0.5), and the mean absolute error was 0.18 eV (20% of the mean size) in rev-vdW-DF2, 0.33 (37%) in r²SCAN+rVV10, 0.18 (21%) in optB88-vdW and 0.27 (30%) in RPBE. These are too few for a pass.", "A lower arrangement may exist. A fragment that is no step's reactant has seldom had such a start.", "Of 161 random states and tops on covered faces, a search twice as long from another seed found one lower by over 0.1 eV for 29 (18%), by 1.12 eV at most, and only a higher one for 25. It found one for 1 of the 2 that had none.", "In 14 random cases with no spin in the narrower cells, VASP's r²SCAN+rVV10 gave the saddles' heights over their two ends within 0.008 eV of this program's on average (1.0% of their mean size), and 0.04 eV at worst."], "search": "The learned potential PET-MAD relaxed 68 starts, and then 32 changes to the lowest. One more had DFT's state on the clean face, held while the spectators settled. Some were set aside, as it bonded to a spectator (9 starts); one of the slab's atoms left its site (3 starts). Another learned potential relaxed the lowest again. DFT relaxed 6 of the proposed structures.", "reaction": "0.5 H2(g) → H*", "its_energy_eV": {"covered": {"rev-vdW-DF2": -0.4, "r²SCAN+rVV10": -0.5, "optB88-vdW": -0.38, "RPBE": -0.21, "range": "0.29 eV, 78% of their mean size (0.12 eV without RPBE)", "signs": "agree"}, "clean": {"rev-vdW-DF2": -0.19, "r²SCAN+rVV10": -0.1, "optB88-vdW": -0.25, "RPBE": -0.16}}, "rise_from_the_clean_face_eV": {"rev-vdW-DF2": -0.21, "r²SCAN+rVV10": -0.4, "optB88-vdW": -0.13, "RPBE": -0.05, "range": "0.35 eV, 177% of their mean size (0.27 eV without RPBE)", "signs": "agree"}, "in_rev-vdW-DF2": {"bonded": "H to 2 Ru", "bonded_on_the_clean_face": "H to 1 Al", "bonds_to_the_slab_Å": {"H1–Ru(s)": [1.8, 1.81]}, "bader_charge_e": -0.46, "work_function_eV": {"the_layer_alone": 6.12, "with_it": 6.25}, "wavenumbers_cm-1": "726 1125 1169", "to_the_nearest_spectators_Å": ["H1–F(l) 2.52", "H1–F(l) 2.57", "H1–F(l) 2.75"], "structure_Å": "H1 0.00 0.00 -1.10; Ru(s) 0.79 1.22 -2.17; Ru(s) -0.77 -1.20 -2.20; F(l) 0.53 -1.67 0.72; F(l) -0.35 1.80 0.70; F(l) 2.05 0.58 0.65"}, "notes_on_the_results": {"doubts": ["H*, with the layer, moves an atom of the slab by about 0.85 Å, so it doesn't simply lie on the face as that was cut."]}, "run_times": ["a search for a fragment's layers with the learned potential PET-MAD (109 atoms): 2,915 s on 16 vCPUs (AMD EPYC).", "anneals by molecular dynamics, and relaxations with a learned potential, and not DFT (100 atoms): 97 s on one shared H100.", "relaxations with a learned potential, and not DFT, 2 runs (100 to 101 atoms): 1 s each on one shared H100.", "rev-vdW-DF2 relaxation of a slab in our DFT code, 11 runs (100 to 101 atoms): 59 to 258 s each on 16 vCPUs (AMD EPYC, Intel Xeon).", "rev-vdW-DF2 single point on a slab in our DFT code, with a search for lower electronic states, 4 runs (100 to 101 atoms): 19 to 851 s each on 16 vCPUs (AMD EPYC, Intel Xeon).", "a search for a fragment's poses with the learned potential PET-MAD (85 atoms): 38 s on 16 vCPUs (AMD EPYC).", "a search for a fragment's poses among spectators with the learned potential PET-MAD (101 atoms): 285 s on 16 vCPUs (Intel Xeon).", "a search for spectators' places around a held fragment with the learned potential PET-MAD (101 atoms): 294 s on 16 vCPUs (AMD EPYC).", "r²SCAN+rVV10 single point on a slab in our DFT code, with a search for lower electronic states, 2 runs (100 to 101 atoms): 194 to 228 s each on 16 vCPUs (Intel Xeon).", "optB88-vdW single point on a slab in our DFT code, with a search for lower electronic states, 2 runs (100 to 101 atoms): 53 to 127 s each on 16 vCPUs (Intel Xeon).", "RPBE single point on a slab in our DFT code, with a search for lower electronic states, 2 runs (100 to 101 atoms): 55 to 101 s each on 16 vCPUs (AMD EPYC, Intel Xeon).", "rev-vdW-DF2 force constants of an adsorbate by finite differences in our DFT code (101 atoms): 89 s on 16 vCPUs (AMD EPYC)."]}